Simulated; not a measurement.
{"formula": "NaYCr2O8", "space_group": "I-4m2", "property": "orbital make-up of the electronic states", "method": {"name": "r²SCAN, with Löwdin's projections of the states", "program": "our DFT code", "known_error": "In our tests on 61 crystals, our DFT code and VASP agreed within 0.05 eV on a centre and 1 point on a share nine times in ten, but another choice of orbitals often changes a share by 10 to 60% of itself, and typically moves a centre by 0.1 eV, or by 0.3 for an early metal's d and 0.7 for a metal's p."}, "notes": ["Our DFT code projects the states on free atoms' orbitals, made orthogonal by Löwdin's method, and our own script averages over energy, so counts and shares are approximate.", "A shell's centre is the mean energy of the middle 80% of its filled states, over all its element's atoms, and its marks are the means around their 10% and 90% points. Its count includes its share of the bonds, so a formally empty shell has one too.", "What a shell has below the lowest energy that is counted, as in the 2s bands of N, O and F, is left out, so its count can be short.", "Energies are from the valence-band top, and states are counted down to −12 eV. A shell may have gaps between its marks, so its centre is a mean and needn't be a level. Weight in a distant band can pull a mark far out, and the centre too.", "The shares of the highest filled and the lowest empty state are means over any states that are degenerate with them. Those within 0.3 eV can differ, since a flatter band nearby can outweigh that state.", "The rest of the states lies in shells that aren't named, such as most elements' outer s, or in no orbital, as between the atoms. Most metals' empty p shells aren't projected on, so their neighbours' counts and shares take in part of that weight.", "The d shell of Y is wide enough to take in part of the neighbours' states, so its weight in the filled states can be too high.", "The remaining notes are on the crystal's structure and ground state.", "The gap in r²SCAN is typically 20 to 30% too narrow, by our tests."], "values": {"filled_shells": {"Y 4d": {"electrons_per_atom": 1.1, "centre_eV": -2.78, "lower_mark_eV": -4.3, "upper_mark_eV": -0.9}, "Cr 3d": {"electrons_per_atom": 3.9, "centre_eV": -3.69, "lower_mark_eV": -4.3, "upper_mark_eV": -2.7}, "O 2p": {"electrons_per_atom": 4.7, "centre_eV": -2.06, "lower_mark_eV": -4.0, "upper_mark_eV": -0.4}}, "shares_within_0.3_eV_of_the_valence_band_top_percent": {"O 2p": 99, "the rest": 1}, "shares_within_0.3_eV_of_the_conduction_band_bottom_percent": {"Cr 3d": 53, "O 2p": 29, "Y 4d": 13, "the rest": 5}, "shares_of_the_highest_filled_state_percent": {"O 2p": 100}, "shares_of_the_lowest_empty_state_percent": {"Cr 3d": 54, "O 2p": 24, "Y 4d": 18, "the rest": 5}}, "structure": {"cell": {"a": 7.151, "c": 6.178}, "sites": [["Na", "2a", 0, 0, 0], ["Y", "2c", 0, 0.5, 0.25], ["Cr", "2b", 0, 0, 0.5], ["Cr", "2d", 0, 0.5, 0.75], ["O", "8i", 0.1859, 0, 0.655], ["O", "8i", 0.322, 0, 0.0827]], "relaxed_in": "r²SCAN", "starting_structure": "a calculated one from the Alexandria database"}, "ground_state": {"method": "r²SCAN", "program": "our DFT code", "energy_above_hull_meV_per_atom": 0, "magnetic_order": "none"}, "run_times": {"this_property": ["Our DFT code, r²SCAN single point with density of states (12 atoms, 6×6×6 k-mesh, 12×12×12 k-mesh for the density of states): 36 s on 16 vCPUs (Intel Xeon)."]}}